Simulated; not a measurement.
{"material": "amorphous SiO₂/largely crystalline HfO₂ with an oxide layer of 75% Pa and 25% In", "family": "dipole layers between amorphous silica and largely crystalline hafnia", "design": {"dopant": "In", "codopant": "Pa", "share": 75}, "added_cations_1e14_per_cm2": {"In": 1.81, "Pa": 5.44}, "method": "Learned potentials made this structure. NEP89 quenched the two films, and PET-MAD relaxed them, and then, with every mass set to 25 u, melted the middle of the stack at 5000 K, held it at 3200 K for 4.5 ps, cooled it to 1400 K in 9 ps and then to 100 K, and relaxed it. r²SCAN at 500 eV (PAW, Γ point, dipole correction) then relaxed it for up to 12 steps, towards 0.12 eV/Å. Atoms tagged 0 stayed where the potentials put them, and those tagged 2 moved as one body. The undoped stacks' and crystalline oxides' values were calculated beforehand in the DFT code, with the same PAW files. A threshold shift is the vacuum step of a blank, which is the same stack with a layer of HfO₂, less this stack's.", "check_against_measurements": "This method missed its check: for six elements, differences between mean shifts were 0.32 V off, where 0.25 was allowed and predicting no change gives 0.44. That supports a large change's direction, and not its size. The other quantities are unchecked. No measured shift was compared for In. No measured shift was compared for Pa.", "limits": "There is no silicon channel, gate metal or fixed charge, and the layer was put at the interface by hand. The potentials have no explicit long-range electrostatics. PET-MAD's energies favour large dipoles more than r²SCAN's do, so it probably exaggerates differences between layers. The slab's free faces can set its gap. The melt's height is fixed by an assumed volume for each oxide, which the added thickness mostly repeats.", "note": "This is one small glass. Its step scatters from glass to glass by 0.6 to 1.2 V, depending on the layer, so only the mean of many is a prediction. A state's shares are as the DFT code divides it among the atoms, and another division would give other shares.", "zero_of_the_shifts": "The blank only adds HfO₂ to HfO₂, which should shift nothing, yet its vacuum step lies 0.26 ± 0.05 V from that of the stack with no layer, for an unknown cause. So the zero of these shifts is unsure by about that much, and those from the blank were mostly more negative than the measured ones. This layer's mean shift is negative from the blank and positive from the stack with no layer, so the calculation doesn't show which way it moves a threshold.", "threshold_shift_of_all_cells_V": {"mean": -0.176, "standard_error": 0.06, "cells": 127, "mean_from_the_stack_with_no_layer": 0.085}, "r2SCAN": {"vacuum_step_hafnia_less_silica_eV": -1.887, "slab_gap_eV": 2.537, "highest_filled_state_shares": {"Si": 0.04, "O": 0.95, "Hf": 0.0, "In": 0.01, "Pa": 0.01}, "lowest_empty_state_shares": {"Si": 0.0, "O": 0.14, "Hf": 0.02, "In": 0.0, "Pa": 0.84}, "threshold_shift_V": -0.088, "largest_force_left_eV_per_angstrom": 0.253, "dopants": {"In": {"effective_coordination_number": 4.2, "oxygen_bond_angstrom": 2.064, "share_of_its_oxygens_on_Si": 0.67, "share_of_its_oxygens_on_Hf": 0.33}, "Pa": {"effective_coordination_number": 6.14, "oxygen_bond_angstrom": 2.209, "share_of_its_oxygens_on_Si": 0.31, "share_of_its_oxygens_on_Hf": 0.66}}, "Si_O_Si_bridges": 39, "oxygens_on_one_Si": 18, "O_O_bonds": 0}, "structure_from_the_learned_potentials": {"cell_angstrom": [10.5, 10.5, 30.0], "elements": "Si Si O O O Si O Si Si O O Si O O Si O O O O O O Si O O Si Si Si Si O O O Si O O O O Si O Si O O O O O Si O O O Si O O Si O Si O O Si O O O Si O Si O O O O O Si O Si O O O O Hf O Hf O Hf O O Hf O Hf Hf O O Hf O O O Hf O Hf O Hf O O O Hf O Hf O Hf Hf O Hf O O O O O O O O O O O O Hf O O O O Hf Hf O O Hf O O O Hf Hf Hf O Hf O O Hf O O O O In Pa O O O In O O O O O Pa O O Pa O O Pa O Pa O O Pa O O", "tags": "01101100010001111011011010111101100111011111110010010011101000001100010021211111222212222112121221111122111221211121212122121212122221222111221111111111111111111111111111", "positions_angstrom": [[5.265, 9.789, 6.415], [7.546, 5.752, 9.438], [4.25, 0.676, 12.568], [4.364, 3.748, 6.819], [8.578, 5.225, 10.562], [10.489, 5.005, 13.298], [2.082, 4.79, 7.47], [4.171, 7.804, 8.428], [0.012, 1.104, 7.142], [6.973, 9.232, 10.823], [4.382, 6.175, 8.147], [0.307, 8.926, 6.15], [2.952, 1.602, 7.624], [10.351, 9.056, 15.014], [8.588, 9.362, 11.066], [4.63, 2.498, 17.013], [5.21, 3.918, 11.036], [5.263, 8.869, 7.792], [9.748, 2.839, 10.963], [8.947, 0.406, 10.803], [6.665, 4.502, 8.94], [5.87, 8.055, 10.809], [1.797, 2.942, 9.357], [0.81, 10.486, 6.253], [10.167, 9.88, 13.584], [8.231, 9.89, 6.387], [7.518, 5.238, 14.176], [4.052, 7.359, 12.968], [9.151, 2.5, 16.379], [9.842, 5.268, 16.456], [0.596, 0.721, 8.64], [3.787, 3.847, 17.271], [7.856, 2.046, 12.686], [3.448, 6.298, 5.779], [4.139, 8.991, 5.488], [5.123, 9.582, 16.674], [4.862, 4.456, 12.53], [7.289, 2.348, 10.242], [2.056, 1.378, 8.958], [6.267, 4.887, 13.232], [9.293, 8.358, 9.982], [2.811, 8.176, 12.458], [6.551, 6.746, 10.204], [9.474, 0.715, 14.314], [9.955, 4.38, 10.53], [3.095, 1.288, 14.838], [1.498, 8.148, 5.359], [10.365, 4.466, 8.946], [8.475, 1.887, 11.191], [6.758, 9.815, 5.728], [2.825, 8.132, 7.57], [6.075, 3.288, 9.821], [8.307, 6.558, 8.239], [2.994, 7.885, 5.962], [4.426, 8.153, 10.003], [2.784, 0.449, 10.006], [4.19, 1.745, 13.722], [8.932, 0.849, 6.778], [9.104, 9.071, 12.596], [9.318, 9.075, 5.461], [3.603, 5.219, 7.04], [0.397, 2.699, 7.031], [4.455, 2.186, 7.426], [5.073, 0.924, 6.589], [3.918, 5.775, 12.612], [0.391, 4.992, 11.719], [5.297, 2.321, 8.825], [10.45, 8.149, 7.568], [1.056, 3.74, 8.14], [5.49, 7.869, 12.365], [9.045, 8.014, 8.398], [8.076, 9.159, 7.82], [2.052, 5.497, 24.581], [2.041, 9.645, 17.159], [9.047, 5.497, 24.578], [0.031, 7.17, 15.789], [7.739, 6.799, 14.648], [3.908, 5.611, 20.468], [1.752, 7.109, 16.733], [7.295, 0.575, 20.434], [9.04, 2.688, 24.637], [2.046, 0.247, 24.587], [0.298, 1.539, 24.215], [0.302, 0.285, 22.632], [7.874, 5.819, 17.07], [9.054, 9.376, 23.118], [9.052, 0.248, 24.589], [0.298, 3.011, 22.829], [3.799, 6.787, 24.214], [2.169, 6.846, 20.512], [5.573, 9.633, 20.943], [5.549, 7.937, 24.641], [7.277, 5.576, 20.517], [5.545, 0.246, 24.574], [0.307, 5.77, 20.539], [7.307, 0.28, 22.631], [2.05, 4.124, 23.11], [7.409, 6.931, 18.932], [9.052, 1.701, 20.942], [1.872, 9.589, 20.809], [1.914, 3.068, 19.412], [8.959, 4.338, 20.994], [9.045, 4.122, 23.112], [7.285, 5.533, 22.631], [9.058, 3.014, 19.358], [3.909, 0.618, 20.539], [3.853, 7.059, 18.504], [5.542, 4.127, 23.114], [2.052, 2.689, 24.638], [9.029, 6.84, 20.836], [2.049, 7.939, 24.64], [7.364, 9.519, 18.993], [0.185, 7.129, 18.978], [4.251, 4.94, 16.239], [7.304, 8.257, 22.829], [8.04, 1.45, 18.676], [5.545, 5.495, 24.592], [6.115, 7.125, 16.799], [3.787, 0.278, 22.626], [7.759, 4.516, 18.673], [5.55, 9.368, 23.11], [5.542, 2.687, 24.638], [0.939, 1.426, 16.342], [3.8, 8.254, 22.821], [5.583, 4.457, 20.986], [3.794, 1.538, 24.207], [0.393, 3.488, 16.074], [3.796, 3.001, 22.813], [9.079, 9.594, 20.961], [7.299, 6.786, 24.216], [0.302, 8.257, 22.819], [0.304, 5.534, 22.626], [7.292, 3.007, 22.819], [0.252, 0.506, 20.566], [0.302, 6.791, 24.209], [2.051, 9.375, 23.112], [3.804, 5.53, 22.63], [8.996, 8.239, 19.362], [3.702, 4.267, 18.892], [0.258, 4.326, 19.12], [7.295, 1.541, 24.21], [9.054, 7.937, 24.641], [8.921, 7.694, 17.04], [5.583, 1.818, 14.623], [5.585, 1.612, 20.385], [2.664, 10.112, 11.832], [5.604, 8.353, 18.891], [1.969, 1.692, 20.923], [0.387, 6.388, 14.018], [0.66, 3.802, 14.191], [3.751, 6.85, 16.306], [4.426, 7.659, 14.563], [3.87, 9.665, 19.043], [6.817, 10.053, 13.974], [0.913, 10.384, 12.786], [4.029, 3.294, 13.268], [1.972, 8.369, 18.89], [2.145, 3.529, 17.165], [8.871, 4.743, 13.432], [7.583, 1.608, 14.686], [3.114, 1.508, 18.798], [7.301, 4.498, 15.612], [3.468, 0.704, 16.828], [10.426, 9.738, 18.816], [6.552, 8.627, 15.262], [7.869, 10.414, 16.303], [2.098, 4.397, 20.983], [9.814, 0.398, 16.888], [0.254, 1.844, 18.919], [5.495, 6.913, 20.542]]}, "structure_after_r2SCAN": {"cell_angstrom": [10.5, 10.5, 30.0], "elements": "Si Si O O O Si O Si Si O O Si O O Si O O O O O O Si O O Si Si Si Si O O O Si O O O O Si O Si O O O O O Si O O O Si O O Si O Si O O Si O O O Si O Si O O O O O Si O Si O O O O Hf O Hf O Hf O O Hf O Hf Hf O O Hf O O O Hf O Hf O Hf O O O Hf O Hf O Hf Hf O Hf O O O O O O O O O O O O Hf O O O O Hf Hf O O Hf O O O Hf Hf Hf O Hf O O Hf O O O O In Pa O O O In O O O O O Pa O O Pa O O Pa O Pa O O Pa O O", "tags": "01101100010001111011011010111101100111011111110010010011101000001100010021211111222212222112121221111122111221211121212122121212122221222111221111111111111111111111111111", "positions_angstrom": [[5.265, 9.789, 6.415], [7.543, 5.761, 9.429], [4.379, 0.406, 12.327], [4.364, 3.748, 6.819], [8.596, 5.279, 10.551], [10.391, 4.673, 13.241], [2.082, 4.79, 7.47], [4.171, 7.804, 8.428], [0.012, 1.104, 7.142], [6.835, 9.152, 10.917], [4.382, 6.175, 8.147], [0.307, 8.926, 6.15], [2.952, 1.602, 7.624], [10.333, 8.682, 14.851], [8.444, 9.345, 11.032], [4.48, 1.904, 16.83], [4.841, 4.08, 10.851], [5.263, 8.869, 7.792], [9.516, 2.772, 10.776], [8.661, 0.404, 10.711], [6.665, 4.502, 8.94], [5.773, 7.954, 10.85], [1.793, 2.939, 9.359], [0.81, 10.486, 6.253], [10.155, 9.685, 13.512], [8.231, 9.89, 6.387], [7.406, 4.784, 13.993], [3.972, 7.174, 13.039], [9.202, 2.044, 16.643], [9.702, 4.933, 16.321], [0.596, 0.721, 8.64], [3.785, 3.314, 17.174], [8.088, 1.829, 12.892], [3.448, 6.298, 5.779], [4.139, 8.991, 5.488], [5.164, 9.27, 16.658], [4.637, 4.264, 12.453], [6.916, 2.503, 10.742], [2.056, 1.378, 8.958], [6.119, 4.52, 13.087], [9.219, 8.365, 9.987], [2.765, 8.031, 12.512], [6.501, 6.723, 10.161], [9.583, 0.455, 14.452], [9.888, 4.309, 10.482], [3.272, 0.774, 14.618], [1.498, 8.148, 5.359], [10.365, 4.466, 8.946], [8.291, 1.865, 11.267], [6.758, 9.815, 5.728], [2.825, 8.132, 7.57], [5.915, 3.378, 9.845], [8.307, 6.558, 8.239], [2.994, 7.885, 5.962], [4.353, 8.134, 10.022], [2.767, 0.431, 10.001], [4.277, 1.448, 13.504], [8.932, 0.849, 6.778], [9.004, 9.039, 12.544], [9.318, 9.075, 5.461], [3.603, 5.219, 7.04], [0.397, 2.699, 7.031], [4.455, 2.186, 7.426], [5.073, 0.924, 6.589], [3.746, 5.568, 12.831], [0.394, 4.702, 11.703], [5.297, 2.321, 8.825], [10.45, 8.149, 7.568], [1.056, 3.74, 8.14], [5.407, 7.594, 12.379], [9.045, 8.014, 8.398], [8.076, 9.159, 7.82], [1.835, 4.826, 24.362], [1.672, 9.188, 16.935], [8.83, 4.826, 24.359], [-0.051, 6.778, 15.705], [7.492, 6.267, 14.69], [3.742, 4.996, 20.288], [1.716, 6.589, 16.577], [6.95, 0.088, 20.254], [8.824, 2.016, 24.418], [1.829, -0.425, 24.368], [0.081, 0.867, 23.996], [0.085, -0.386, 22.413], [7.698, 5.388, 16.835], [8.837, 8.705, 22.899], [8.835, -0.423, 24.37], [0.081, 2.34, 22.61], [3.582, 6.115, 23.995], [1.926, 6.191, 20.29], [5.289, 8.97, 20.709], [5.332, 7.265, 24.422], [7.104, 4.948, 20.286], [5.328, -0.425, 24.355], [0.082, 5.088, 20.276], [7.09, -0.392, 22.412], [1.833, 3.453, 22.891], [7.22, 6.409, 18.762], [8.825, 1.023, 20.601], [1.716, 8.95, 20.612], [1.72, 2.452, 19.194], [8.786, 3.664, 20.697], [8.828, 3.451, 22.893], [7.068, 4.862, 22.413], [8.771, 2.371, 18.96], [3.539, -0.048, 20.333], [3.68, 6.452, 18.413], [5.325, 3.455, 22.895], [1.835, 2.018, 24.419], [8.85, 6.193, 20.614], [1.832, 7.268, 24.421], [7.181, 9.003, 18.885], [-0.015, 6.513, 18.733], [4.535, 4.44, 16.338], [7.087, 7.586, 22.61], [7.249, 1.229, 18.647], [5.328, 4.823, 24.373], [5.952, 6.771, 16.733], [3.57, -0.394, 22.407], [7.624, 4.045, 18.387], [5.333, 8.697, 22.892], [5.325, 2.016, 24.419], [1.138, 1.107, 16.184], [3.583, 7.582, 22.602], [5.411, 3.833, 20.774], [3.577, 0.866, 23.989], [0.314, 3.176, 16.122], [3.579, 2.33, 22.594], [8.946, 8.921, 20.796], [7.082, 6.115, 23.997], [0.085, 7.586, 22.6], [0.087, 4.863, 22.408], [7.075, 2.336, 22.6], [-0.005, -0.124, 20.367], [0.085, 6.119, 23.991], [1.834, 8.704, 22.893], [3.587, 4.859, 22.411], [8.809, 7.673, 19.191], [3.597, 3.582, 18.805], [0.118, 3.703, 18.74], [7.078, 0.869, 23.991], [8.837, 7.265, 24.422], [8.701, 7.303, 16.825], [5.667, 1.686, 14.344], [5.172, 0.977, 20.388], [2.671, 9.92, 11.727], [5.428, 7.798, 18.824], [1.742, 1.066, 20.703], [0.301, 6.058, 13.96], [0.433, 3.468, 14.209], [3.741, 6.259, 16.178], [4.354, 7.444, 14.634], [3.59, 9.036, 18.76], [6.793, 9.843, 14.136], [0.901, 10.186, 12.714], [3.884, 2.977, 13.083], [1.776, 7.724, 18.721], [2.149, 3.303, 16.923], [8.769, 4.538, 13.187], [7.59, 1.371, 14.834], [2.879, 0.904, 18.524], [7.384, 3.844, 15.347], [3.332, 0.132, 16.591], [10.289, 9.096, 18.65], [6.62, 8.35, 15.366], [8.051, 10.05, 16.338], [1.844, 3.744, 20.757], [10.124, -0.178, 16.665], [0.046, 1.161, 18.696], [5.33, 6.28, 20.387]]}, "run_times": ["melt and quench of 2 cells with the learned potential PET-MAD, 64 runs (170 atoms): 4,447 to 6,312 s each on 4 vCPUs (AMD EPYC).", "r²SCAN relaxation, 128 runs (170 atoms): 335 to 3,341 s each on 16 vCPUs (AMD EPYC, Intel Xeon).", "HSE06 single point, 4 runs (170 atoms): 583 to 734 s each on 16 vCPUs (AMD EPYC)."]}